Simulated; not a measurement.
{"formula": "Ba3Pd2ThO9", "space_group": "P-3m1", "property": "relaxed structure and formation energy", "method": {"name": "r²SCAN", "program": "our DFT code", "known_error": "On oxides and halides in our tests, it missed measured formation enthalpies by 0.07 eV per atom and volumes by 1% on average. Its competing phases and elements may have used any of our builds. Put on one zero, their energies agreed within 0.13 meV per atom in nine of ten, but about one magnetic run in fifty ended in another state."}, "notes": ["A learned potential took the relaxation's first steps, and DFT finished it. No distortion of lower symmetry was looked for, except any that an order of spins or orbitals brings, so the crystal may be unstable against one.", "The values with spin–orbit coupling rest on a further run, with no atom moved. All the others leave it out. In our tests on ThN and ThTe, the coupling raised the formation energy by 0.01 eV per atom in our DFT code, but by 0.06 and 0.03 in VASP.", "The hull is built from a list of measured and predicted phases of these elements, in the same method. Most of those were relaxed by a learned potential and then loosely by DFT, which in a few left the potential's cell as it was.", "In our tests the cohesive energies of 22 transition metals missed by 0.4 eV per atom on average, and a compound carries its elements' errors in proportion.", "In our tests the cohesive energies of Th to Cm missed by up to 1 eV per atom.", "A label such as Ba1 counts that element's sites, in the structure's order.", "The formation energy is relative to bcc Ba, fcc Pd (ferromagnetic in r²SCAN, unlike the real metal; the moments lower that metal by about 10 meV per Pd atom), fcc Th and O₂ molecules.", "Our list of phases has no other structure of this formula, so none was compared.", "Thorium has no stable isotope, so this crystal is radioactive."], "caution": "Some of these results are doubtful; see the notes after them.", "structure": {"cell": {"a": 5.873, "c": 7.388}, "sites": [["Ba", "1a", 0, 0, 0], ["Ba", "2d", "1/3", "2/3", 0.2927], ["Pd", "2d", "1/3", "2/3", 0.8382], ["Th", "1b", 0, 0, 0.5], ["O", "3e", 0.5, 0, 0], ["O", "6i", 0.1757, 0.8243, 0.6829]], "relaxed_in": "r²SCAN", "before_relaxation": {"source": "a calculated one from the Alexandria database", "space_group": "P-3m1", "cell": {"a": 5.946, "c": 7.472}, "sites": [["Ba", "1a", 0, 0, 0], ["Ba", "2d", "1/3", "2/3", 0.2922], ["Pd", "2d", "1/3", "2/3", 0.8366], ["Th", "1b", 0, 0, 0.5], ["O", "3e", 0.5, 0, 0], ["O", "6i", 0.1743, 0.8257, 0.6807]]}}, "values": {"formation_energy_eV_per_atom": -2.271, "energy_above_hull_meV_per_atom": 66, "cohesive_energy_eV_per_atom": 5.33, "band_gap_eV": 0.62, "gap_is_direct": true, "least_direct_gap_eV": 0.62, "density_g_per_cm3": 7.53, "volume_Å3_per_atom": 14.71, "magnetic_order": "none", "formation_energy_with_spin_orbit_eV_per_atom": -2.278, "band_gap_with_spin_orbit_eV": 0.59, "least_direct_gap_with_spin_orbit_eV": 0.59, "dimensions_of_bonding": 3, "is_polar": false, "nearest_neighbours_Å": {"Pd–O": 1.97, "Th–O": 2.24, "Ba–O": 2.75}, "neighbours": {"Ba1": "12 O (6 at 2.94 and 6 at 2.95 Å) [BaO₁₂ cuboctahedron]", "Ba2": "12 O (3 at 2.75, 6 at 2.94 and 3 at 3.30 Å) [BaO₁₂ cuboctahedron]", "Pd": "6 O (3 at 1.97 and 3 at 2.07 Å) [PdO₆ octahedron]", "Th": "6 O at 2.24 Å [ThO₆ octahedron]", "O1": "2 Pd at 2.07 Å (180° apart) and 4 Ba (2 at 2.75 and 2 at 2.94 Å)", "O2": "1 Pd at 1.97 Å, 1 Th at 2.24 Å and 4 Ba (2 at 2.94, 1 at 2.95 and 1 at 3.30 Å)"}, "shortest_distances_of_other_pairs_Å": {"Ba–Pd": 3.36, "Ba–Th": 3.69}, "lowest_mixture_of_other_formulas": [{"formula": "BaPdO3", "space_group": "P6_3cm", "share_of_atoms": 0.444, "formation_energy_eV_per_atom": -1.664, "structure_is_by_analogy": true}, {"formula": "Ba5Pd2O9", "space_group": "P321", "share_of_atoms": 0.356, "formation_energy_eV_per_atom": -2.133, "structure_is_by_analogy": true}, {"formula": "ThO2", "space_group": "Fm-3m", "share_of_atoms": 0.2, "formation_energy_eV_per_atom": -4.194, "structure_is_from": "the Materials Project"}], "energy_above_that_mixture_meV_per_atom": 66}, "notes_on_the_results": {"notes": ["With a gap as narrow as this crystal's, r²SCAN can put the wrong valley lowest, as it does in Ge.", "Through its 12 O, Ba1 shares faces with 6 Ba, 6 Pd and 2 Th, and corners with 12 Ba. Through its 12 O, Ba2 shares faces with 6 Ba, 5 Pd and 3 Th, and corners with 12 Ba. Through its 6 O, Pd shares faces with 8 Ba, and corners with 3 Pd (Pd–O–Pd 180°) and 3 Th. Through its 6 O, Th shares faces with 8 Ba, and corners with 6 Pd.", "No moments survive from a start with parallel spins.", "The band gap is direct, at Γ.", "In our tests on compounds of Rh, Ir, Pd, Pt or Au with oxygen or a halogen, so narrow a gap in r²SCAN was typically 45 to 65% narrower than HSE06's, which may itself be too wide."]}, "run_times": {"relaxation_and_ground_state": ["The learned potential PET-MAD, first guess at the structure, which DFT may not use (15 atoms): 10 s on 4 vCPUs (AMD EPYC).", "Our DFT code, r²SCAN single point, 4 runs (15 atoms): from 11 s (240 k-points) to 17 s (48 k-points, spin-polarised) on 4 vCPUs (Intel Xeon), summing to 53 s.", "Our DFT code, r²SCAN relaxation (15 atoms, 100 k-points, 5 steps): 7 s on 16 vCPUs (Intel Xeon).", "Our DFT code, r²SCAN single point with band energies (15 atoms, 135 k-points, bands at 74 k-points): 16 s on 16 vCPUs (Intel Xeon).", "Our DFT code, r²SCAN single point with band energies (15 atoms, 135 k-points, bands at 3 k-points): 14 s on 4 vCPUs (Intel Xeon).", "Our DFT code, r²SCAN+SOC single point with band energies (15 atoms, 72 k-points, bands at 10 k-points): 8 s on 16 vCPUs (Intel Xeon).", "Together these used 13 vCPU-minutes."]}}